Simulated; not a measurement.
{"formula": "LaRhF6", "space_group": "R-3", "property": "phonon spectrum", "method": {"name": "harmonic phonons by finite displacements in r²SCAN", "program": "Our DFT code for the forces and phonopy 4.13 for the interpolation, with our own scripts for the force constants and sums", "known_error": "In our tests of r²SCAN, 11 of 136 crystals with a measured structure had an imaginary mode, and in 7 crystals whose lowest mode was at 20i to 73i cm⁻¹, VASP's lay within 9 cm⁻¹ of it."}, "notes": ["The force constants are from frozen waves at 4 distinct wavevectors, on a superlattice that is at least 10 Å across.", "The LO–TO splitting is from Born charges and ε∞ found by perturbation theory in our DFT code with r²SCAN.", "The optical frequencies at Γ are without the shift of the longitudinal modes.", "The zone's boundary is listed only where a wave doubles the cell.", "The dispersion's lines are in the reciprocal axes of the conventional cell, and run from Γ up to the wave that doubles the primitive cell. A point with * is interpolated, which is least sure for the lowest branches, and can make a real mode imaginary. At ζ = 0 the longitudinal modes have their shift for that direction. A mode with * that lies below the lowest calculated one may be the interpolation's own error.", "A negative frequency is an imaginary one.", "Wavevectors q are in the reciprocal axes of the conventional cell.", "The remaining notes are on the crystal's structure and ground state.", "In our tests on compounds of Rh, Ir, Pd, Pt or Au with oxygen or a halogen, the gap in r²SCAN was typically 30 to 50% narrower than HSE06's, which may itself be too wide."], "caution": "Some of these results are doubtful; see the notes after them.", "values": {"has_imaginary_modes": true, "most_imaginary_frequency_cm-1": -20, "most_imaginary_at": "q = (1/2, 0, 1/2)", "highest_frequency_cm-1": 604, "optical_frequencies_at_gamma_cm-1": [112, 112, 122, 122, 122, 192, 197, 197, 241, 244, 244, 246, 289, 301, 301, 487, 487, 492, 512, 512, 576], "highest_longitudinal_frequency_at_gamma_cm-1": 604, "frequencies_at_zone_boundary_cm-1": {"q = (1/2, 0, 1/2)": [-20, -16, 48, 93, 103, 109, 111, 132, 183, 201, 221, 230, 248, 254, 276, 278, 303, 333, 500, 503, 503, 504, 568, 581], "q = (0, 1/2, 1)": [11, 41, 49, 79, 95, 124, 131, 137, 150, 210, 210, 220, 249, 250, 267, 287, 302, 315, 492, 494, 508, 512, 555, 568], "q = (0, 0, 3/2)": [20, 20, 45, 92, 92, 116, 116, 122, 162, 215, 215, 244, 244, 247, 283, 301, 301, 313, 499, 499, 503, 503, 574, 604]}, "dispersion_cm-1": {"(ζ, 0, 0)": {"ζ = 0": [0, 0, 0, 112, 112, 122, 122, 154, 192, 197, 199, 241, 244, 244, 246, 289, 301, 324, 487, 493, 512, 512, 576, 582], "ζ = 3/8*": [-8, 27, 46, 82, 97, 115, 127, 130, 180, 202, 221, 225, 243, 255, 269, 280, 307, 327, 493, 497, 504, 513, 570, 580], "ζ = 1/2*": [-13, 30, 38, 90, 100, 109, 122, 130, 176, 205, 220, 227, 247, 253, 265, 286, 305, 328, 494, 499, 503, 510, 567, 577], "ζ = 3/4*": [-11, 30, 50, 92, 98, 107, 117, 136, 168, 207, 217, 240, 246, 251, 261, 295, 306, 318, 493, 497, 505, 510, 569, 588], "ζ = 9/8*": [26, 33, 51, 85, 98, 111, 121, 127, 171, 209, 213, 243, 247, 248, 263, 302, 305, 312, 491, 494, 506, 511, 573, 599], "ζ = 3/2": [11, 41, 49, 79, 95, 124, 131, 137, 150, 210, 210, 220, 249, 250, 267, 287, 302, 315, 492, 494, 508, 512, 555, 568]}, "(ζ, ζ, 0)": {"ζ = 0": [0, 0, 0, 112, 112, 122, 122, 154, 192, 197, 199, 241, 244, 244, 246, 289, 301, 324, 487, 493, 512, 512, 576, 582], "ζ = 1/6*": [-5, 29, 44, 83, 96, 122, 127, 135, 180, 201, 218, 228, 244, 252, 264, 282, 307, 324, 490, 495, 506, 515, 572, 581], "ζ = 1/4*": [-25, 32, 45, 87, 94, 111, 127, 131, 176, 207, 221, 221, 248, 256, 267, 279, 309, 325, 491, 499, 502, 514, 569, 575], "ζ = 7/24*": [-25, 28, 46, 89, 98, 109, 122, 132, 173, 210, 218, 221, 250, 255, 266, 280, 310, 324, 492, 497, 505, 513, 568, 570], "ζ = 1/3*": [-18, 28, 45, 89, 102, 110, 118, 133, 170, 212, 216, 221, 251, 252, 264, 282, 310, 322, 492, 495, 507, 512, 565, 568], "ζ = 1/2": [11, 41, 49, 79, 95, 124, 131, 137, 150, 210, 210, 220, 249, 250, 267, 287, 302, 315, 492, 494, 508, 512, 555, 568]}, "(0, 0, ζ)": {"ζ = 0": [0, 0, 0, 112, 112, 122, 122, 149, 192, 197, 197, 241, 244, 244, 247, 301, 301, 320, 487, 487, 512, 512, 576, 604], "ζ = 3/8*": [21, 21, 27, 102, 102, 126, 126, 139, 190, 200, 200, 244, 244, 245, 250, 301, 301, 320, 487, 487, 512, 512, 576, 604], "ζ = 3/4*": [33, 33, 47, 89, 89, 122, 125, 125, 182, 206, 206, 244, 244, 246, 263, 301, 301, 318, 489, 489, 511, 511, 575, 604], "ζ = 9/8*": [28, 28, 50, 88, 88, 118, 120, 120, 170, 212, 212, 244, 244, 247, 277, 301, 301, 315, 494, 494, 508, 508, 574, 604], "ζ = 3/2": [20, 20, 45, 92, 92, 116, 116, 122, 162, 215, 215, 244, 244, 247, 283, 301, 301, 313, 499, 499, 503, 503, 574, 604]}}, "density_of_states": {"bin_width_cm-1": 40, "percent_of_modes": [7, 4, 12, 9, 4, 12, 13, 10, 2, 0, 0, 0, 17, 0, 8, 0], "percent_imaginary": 1.6}, "mean_frequency_cm-1": null, "zero_point_energy_meV_per_atom": null, "vibrational_entropy_J_per_K_mol_atoms": null, "isochoric_heat_capacity_J_per_K_mol_atoms": null}, "structure": {"cell": {"a": 5.312, "c": 15.216}, "sites": [["La", "3a", 0, 0, 0], ["Rh", "3b", 0, 0, 0.5], ["F", "18f", 0.0406, 0.3617, 0.2439]], "relaxed_in": "r²SCAN", "starting_structure": "a calculated one, made by putting other elements into a structure from the Materials Project or the Crystallography Open Database and relaxing it with the learned potential PET-OMat"}, "ground_state": {"method": "r²SCAN", "program": "our DFT code", "energy_above_hull_meV_per_atom": 91, "magnetic_order": "none"}, "notes_on_the_results": {"notes": ["There are imaginary modes at 1 of the 4 wavevectors that were calculated. The lowest calculated mode is 20i cm⁻¹ at q = (1/2, 0, 1/2). It has 53% of its kinetic energy on F and 47% on La, and moves the atoms mostly perpendicular to c. F moves furthest. So the crystal would probably distort at 0 K, unless zero-point motion prevents it. Heat can make such a structure stable, which harmonic phonons can't show.", "The sums over the modes don't count as values, since they need every mode to be real. With every imaginary mode, which is 1.6% of all, taken as a real one of the same size, the sums over the zone give a mean frequency of 262 cm⁻¹, a zero-point energy of 48.8 meV per atom, and at 298 K an entropy of 29.3 and a heat capacity of 21.1 J/(K·mol of atoms). The lowest gap in the spectrum runs from 59 to 77 cm⁻¹."]}, "run_times": {"this_property": ["Our DFT code, r²SCAN single point, 43 runs: from 10 s (8 atoms, 128 k-points) to 34 s (16 atoms, 64 k-points) on 4 vCPUs (AMD EPYC), summing to 20 min.", "Our DFT code, r²SCAN DFPT permittivity and Born charges with their ground state (8 atoms, 5×5×5 k-mesh, further k-points of its own for the field's response): 34 s on 4 vCPUs (Intel Xeon Platinum 8488C).", "phonopy, phonon spectrum and thermal properties from given force constants (8 atoms): 3 s on 4 vCPUs (AMD EPYC).", "phonopy, phonon density of states from given force constants (8 atoms): 2 s on 4 vCPUs (AMD EPYC).", "phonopy, phonon dispersion from given force constants (8 atoms): 2 s on 4 vCPUs (AMD EPYC).", "Together these used 82 vCPU-minutes."]}}